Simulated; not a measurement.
{"formula": "ZrSeI", "space_group": "Pmmn", "property": "Bader charges", "method": {"name": "r²SCAN+rVV10, with Bader's analysis of the density", "program": "our DFT code", "known_error": "In our tests on over 100 crystals, our DFT code's and VASP's mean charges of an element differed by 0.01 e in the median, and by about 0.3 e at most, in perchlorates, where our DFT code's match a calculation with all the electrons."}, "notes": ["A Bader charge is not an oxidation state: in a salt it's usually smaller, and in an alloy it also counts how the atoms share the space.", "Our own script averages the atoms' charges, and gives any maximum of the density on a bond between two like atoms of a non-metal or metalloid to those atoms.", "Electrons between the atoms, as in an electride, count as an atom's unless the density has a maximum there.", "The values leave out spin–orbit coupling."], "structure": {"origin_choice": 2, "cell": {"a": 3.898, "b": 5.288, "c": 8.425}, "sites": [["Zr", "2a", 0.25, 0.25, 0.0949], ["Se", "2b", 0.25, 0.75, 0.1298], ["I", "2b", 0.25, 0.75, 0.6427]], "relaxed_in": "r²SCAN+rVV10", "starting_structure": "a calculated one from the Alexandria database"}, "values": {"mean_charges_e": {"Zr": 1.79, "Se": -1.22, "I": -0.56}, "mean_basin_volumes_Å3": {"Zr": 14.5, "Se": 29.9, "I": 42.5}}, "ground_state": {"method": "r²SCAN+rVV10", "program": "our DFT code", "energy_above_hull_meV_per_atom": 7, "magnetic_order": "none"}, "run_times": {"this_property": ["Our DFT code, r²SCAN+rVV10 single point with Bader charges (6 atoms, 504 k-points): 30 s on 4 vCPUs (Intel Xeon)."]}}